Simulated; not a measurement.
{"step": "SiHCl3* → SiHCl2* + Cl*", "covered_by": "F*, 18 in the cell, or 13.2 a nm²", "face": "C54-TiSi₂(111)", "about": "Part of a network of reactions for the thermal atomic layer deposition of TiSi2 on itself. The slab was cut from the crystal at rev-vdW-DF2's lattice (a = 4.805, b = 8.267, c = 8.541 Å), and is 6.9 Å thick, with its lowest 42% of atoms held and Si outermost. In rev-vdW-DF2 it had the lowest surface energy of 26 endings of 9 low-index faces that aren't polar, each in its smallest cell, at chemical potentials midway between those of the film's equilibria with its two neighbouring solids. In rev-vdW-DF2's tests of this slab with Cl, CO and an adatom, a finer k-mesh than the energies' moved an energy of adsorption by up to 0.01 eV (1.1%), a wider cell (where the site was the same) by 0.006 eV (0.5%), and more held layers by 0.04 eV (3.5%), where the percentages are of those energies' mean size. The film is taken to be this form of the crystal, though it may grow in another, or be amorphous.", "method": "Plane-wave PAW DFT in our DFT code. rev-vdW-DF2 made the structures and vibrations, from starts that learned potentials proposed, and r²SCAN+rVV10, optB88-vdW and RPBE are single points on those structures. optB88-vdW is close kin to rev-vdW-DF2, so their agreement shows little. RPBE has no dispersion, so it binds large fragments too weakly, to the slab and to each other. A star marks what is adsorbed. Energies are electronic, with no zero-point energy unless they say so. PET-MAD ran with D3 dispersion. The slab is Ti24Si48, with its lowest 30 atoms held, in a cell of 1.36 nm² by 25 Å, with a dipole correction. Its k-mesh is 2×2 shifted for structures and 3×3 for energies, which are extrapolated from a Gaussian smearing of 0.2 eV. Each energy had a search for lower electronic states. rev-vdW-DF2's also tested for a magnet, and the other methods have spin only where it found one. In a bond or a structure the slab's atoms are marked (s) and the layer's (l), and z is from the slab's highest atom under the layer alone. Atoms count as bonded within 1.22 times the sum of their covalent radii plus 0.1 Å, and hollows of different stacking aren't told apart. Wavenumbers are with the slab held still, so by the reduced mass the stretch of a bond to one of its atoms is too low, by up to about half where that atom is much the lighter. The layer is held still too, so the stretch of a heavy atom's bond to one of its light atoms can be several times too low. The layer's copies are spectators, and whatever the equation names is added to them. Every structure has that same count, which stay whole on the slab but are arranged anew, and its energy is taken against the layer alone, as its own search arranged it, which needn't be the lowest way. What is added can squeeze the spectators into the rest of a small cell, which can cost more than on a wide face at this coverage. Only a metal atom that is added, bare or in a complex, may bond to spectators, and not if one of its ligands is their like. Any other bond to one counts as another species, and so as another step. Whether such a layer would form, or last at a process's temperature, isn't tested here. Each reactant and product is at its lowest found, in a cell of its own with the whole layer. But SiHCl3* was sought by landing the free molecule, so a lower form may lie behind a barrier. A path may pass through such a form, and the values still count from the given one.", "the_layer_alone_in_rev-vdW-DF2": {"copies_by_their_bonds": {"F to 1 Si and 1 Ti": 10, "F to 1 Si": 8}, "it_rebuilds_the_face": "It moves atoms of the slab by up to about 1.6 Å."}, "search": "The learned potential PET-MAD began 18 scans and 40 guesses with the bonds half made, tried tops in 128 further arrangements of the spectators, and refined the lowest. DFT tried 2 of its lowest paths, and a lower one may exist. Moves between sites, of the spectators too, are taken to be faster than the step.", "known_errors": ["Against 15 barriers of small molecules on Ru, Rh, Ir and NiAl, derived from measurements (three are those of functionals that match molecular beams, one of them RPBE), the mean absolute error was 0.41 eV (46% of the mean size) in rev-vdW-DF2, 0.50 (55%) in r²SCAN+rVV10, 0.35 (39%) in optB88-vdW and 0.16 (18%) in RPBE. On average rev-vdW-DF2 put the 7 from the gas 0.56 eV (77%) too low, the 5 splittings on the surface 0.29 eV (31%) too low and the 3 recombinations 0.28 eV (22%) too high. In rev-vdW-DF2, 29 differences between them of over 0.2 eV (0.87 on average) were 58% off, and 86% had the right sign. So rev-vdW-DF2 missed our pass mark (0.2 eV and 25%, with differences under 50% off and 85% right in sign). RPBE met it. Trends between faces are barely tested. No measured case had a halogen, a precursor or a large ligand, or was on Mo or a silicide.", "That check is of clean faces. Among spectators only two values were checked, water's binding among O on Ru and CO's barrier to burning among O on Rh (with 0.44 of a layer, against the measured 0.5), and the mean absolute error was 0.18 eV (20% of the mean size) in rev-vdW-DF2, 0.33 (37%) in r²SCAN+rVV10, 0.18 (21%) in optB88-vdW and 0.27 (30%) in RPBE. These are too few for a pass.", "A lower arrangement may exist. A fragment that is no step's reactant has seldom had such a start.", "Of 161 random states and tops on covered faces, a search twice as long from another seed found one lower by over 0.1 eV for 29 (18%), by 1.12 eV at most, and only a higher one for 25. It found one for 1 of the 2 that had none.", "In 14 random cases with no spin in the narrower cells, VASP's r²SCAN+rVV10 gave the saddles' heights over their two ends within 0.008 eV of this program's on average (1.0% of their mean size), and 0.04 eV at worst."], "outcome": "The top is a saddle that was converged on DFT's forces, with a negative curvature along its mode. DFT relaxations from its two sides gave the structures before and after it. Those could stop at 0.05 eV/Å, so either may be a shelf and no true minimum.", "top_above_the_reactants_eV": {"covered": {"rev-vdW-DF2": 2.66, "r²SCAN+rVV10": 2.82, "optB88-vdW": 2.65, "RPBE": 3.18, "range": "0.53 eV, 19% of their mean size (0.17 eV without RPBE)"}, "clean": {"r²SCAN+rVV10": 0.72, "optB88-vdW": 0.71, "RPBE": 0.99}}, "top_above_the_free_molecule_eV": {"covered": {"rev-vdW-DF2": 2.28, "r²SCAN+rVV10": 2.41, "optB88-vdW": 2.09, "RPBE": 3.42, "range": "1.33 eV, 52% of their mean size (0.32 eV without RPBE)", "signs": "agree"}, "clean": {"r²SCAN+rVV10": 0.35, "RPBE": 1.21}}, "rise_of_the_top_from_the_clean_face_eV": {"r²SCAN+rVV10": 2.06, "optB88-vdW": 1.87, "RPBE": 2.21, "signs": "agree"}, "rates": {"about": "By transition-state theory, at kT/h over the highest in free energy of the top and the two sides, with no tunnelling, diffusion or count of equivalent paths. Where two fragments meet, a constant is per site, and is to be multiplied by both coverages. The adsorbate's atoms vibrate harmonically on a rigid slab, with imaginary modes and those under 50 cm⁻¹ raised to that, which understates the entropy of what is loosely bound. They leave out the layer's own vibrations and the entropy of its arrangements. The products apart have no energy here, so no rise to them is counted.", "°C": [200, 300, 400], "forward": {"rev-vdW-DF2_zero_point_change_to_the_top_eV": -0.09, "rev-vdW-DF2_prefactor_over_the_top_at_300_°C_per_s": "6.7e+11", "log10_rate_constant_per_s": {"rev-vdW-DF2": [-15.5, -10.7, -7.4], "r²SCAN+rVV10": [-17.2, -12.1, -8.5], "optB88-vdW": [-15.5, -10.7, -7.3], "RPBE": [-21.1, -15.4, -11.3], "range": [5.6, 4.7, 4.0], "range_without_RPBE": [1.7, 1.4, 1.2]}}, "from_the_gas": {"about": "Of an ideal gas that is trapped at every collision, and then either leaves or takes this step, on 15 sites a nm². It assumes a free way to where the path begins, which may be a ready hole in the layer, so the real chance may be orders of magnitude lower.", "collisions_per_site_and_s_at_10_Pa": [6900.0, 6300.0, 5800.0], "log10_chance_per_collision_if_the_way_in_is_free": {"rev-vdW-DF2": [-28.1, -23.8, -20.7], "r²SCAN+rVV10": [-29.5, -24.9, -21.7], "optB88-vdW": [-26.1, -22.2, -19.3], "RPBE": [-40.3, -33.8, -29.3], "range": [14.2, 11.6, 10.0], "range_without_RPBE": [3.4, 2.7, 2.4]}}}, "in_rev-vdW-DF2": {"apart": {"SiHCl3*": "it lies clear of the slab"}, "along_the_path": {"before": {"eV_against_the_top_on_the_structures_mesh": -2.55, "parting_Si2–Cl5_Å": 2.04, "bonded": "it lies clear of the slab"}, "top": {"eV_against_the_top_on_the_structures_mesh": 0.0, "parting_Si2–Cl5_Å": 3.29, "bonded": "Cl to 1 Si"}, "after": {"eV_against_the_top_on_the_structures_mesh": -0.1, "parting_Si2–Cl5_Å": 3.93, "bonded": "H to 1 Si; Cl to 1 Si"}}, "at_the_top": {"bonds_to_the_slab_Å": {"Cl5–Si(s)": [2.09]}, "own_bonds_Å": {"Cl1–Si2": 2.06, "Si2–H3": 1.61, "Si2–Cl4": 2.05}, "bader_charge_e": -0.41, "bader_charges_e": {"Cl1": -0.68, "Si2": 2.06, "H3": -0.44, "Cl4": -0.67, "Cl5": -0.67}, "work_function_eV": {"the_layer_alone": 5.93, "with_it": 5.58}, "moment_of_the_cell_μB": 0.31, "wavenumbers_cm-1": "20i 46 54 71 83 113 140 155 179 331 438 549 703 790 1134", "to_the_nearest_spectators_Å": ["Si2–F(l) 2.82", "Cl5–F(l) 2.84", "Cl5–F(l) 2.95"], "structure_Å": "Cl1 0.00 0.00 2.55; Si2 1.71 -0.58 1.56; H3 1.67 -0.10 0.02; Cl4 3.33 0.00 2.67; Cl5 2.59 -3.74 1.52; Si(s) 2.13 -4.12 -0.48; F(l) 3.71 -1.35 -0.27; F(l) 2.98 -5.59 -0.60; F(l) 0.66 -4.92 -0.38"}}, "notes": ["Past the top further bonds part, to give SiCl2* + Cl* + H*, so the path doesn't end at the equation's products.", "In RPBE the reactant lies above the free molecule at this structure, so barriers and rates from that state mean little there."], "doubts": ["Some of these results are doubtful; see the notes after them."], "notes_on_the_results": {"doubts": ["SiHCl3*, with the layer, moves an atom of the slab by about 1.74 Å, so it doesn't simply lie on the face as that was cut.", "SiHCl3* on the clean face has a pose 0.34 eV lower in rev-vdW-DF2 that counts as broken, though its Si–H distance is only 2.05 Å, so its energy depends on where a bond is taken to end.", "In rev-vdW-DF2 3 of 5 starts of SiHCl3* on the clean face didn't stay as they were. The lowest of those became SiCl3* + H*, 0.34 eV below the given state, which may be short-lived.", "The top, with the layer, moves an atom of the slab by about 1.82 Å, so it doesn't simply lie on the face as that was cut.", "The top is taken against the reactant's rearranged layer too.", "The layer itself may not last. In rev-vdW-DF2 a structure of it in which one of the slab's atoms left its site lay 0.96 eV lower, and was set aside."]}, "run_times": ["a search for a fragment's layers with the learned potential PET-MAD (102 atoms): 4,499 s on 16 vCPUs (AMD EPYC).", "anneals by molecular dynamics, and relaxations with a learned potential, and not DFT (90 atoms): 86 s on one shared H100.", "relaxations with a learned potential, and not DFT (90 atoms): 2 s on one shared H100.", "rev-vdW-DF2 relaxation of a slab in our DFT code, 5 runs (90 atoms): 73 to 221 s each on 16 vCPUs (AMD EPYC, Intel Xeon).", "rev-vdW-DF2 single point on a slab in our DFT code, with a search for lower electronic states, 6 runs (90 to 95 atoms): 20 to 676 s each on 16 vCPUs (AMD EPYC, Intel Xeon).", "a search for a fragment's poses with the learned potential PET-MAD (77 atoms): 491 s on 16 vCPUs (AMD EPYC).", "a search for a step's saddles with the learned potential PET-MAD, 2 runs (77 to 95 atoms): 993 to 3,195 s each on 16 vCPUs (AMD EPYC).", "a search for a fragment's poses among spectators with the learned potential PET-MAD (95 atoms): 1,226 s on 16 vCPUs (AMD EPYC).", "rev-vdW-DF2 search for a saddle and its ends in our DFT code, with the learned potential PET-MAD choosing the steps (95 atoms): 608 s on 16 vCPUs (AMD EPYC).", "r²SCAN+rVV10 single point on a slab in our DFT code, with a search for lower electronic states, 3 runs (90 to 95 atoms): 191 to 337 s each on 16 vCPUs (AMD EPYC, Intel Xeon).", "optB88-vdW single point on a slab in our DFT code, with a search for lower electronic states, 3 runs (90 to 95 atoms): 35 to 288 s each on 16 vCPUs (AMD EPYC).", "RPBE single point on a slab in our DFT code, with a search for lower electronic states, 3 runs (90 to 95 atoms): 22 to 324 s each on 16 vCPUs (AMD EPYC, Intel Xeon).", "rev-vdW-DF2 force constants of an adsorbate by finite differences in our DFT code (95 atoms): 1,059 s on 16 vCPUs (Intel Xeon)."]}